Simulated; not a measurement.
{"formula": "CuInS2", "space_group": "I-42d", "property": "a first look at the phonon spectrum and its stability", "method": {"name": "harmonic phonons in a learned potential, starting from the crystal as relaxed in r²SCAN", "program": "the learned potential PET-OMAD", "settings": {"potential": "PET-OMAD"}, "run_in": "PET-OMAD", "by_quantity": ["standard entropy: PET-OMAD, harmonic, on a structure that the potential relaxed and DFT didn't, at 298 K", "heat capacity: PET-OMAD, harmonic, at constant volume, on a structure that the potential relaxed and DFT didn't, at 298 K", "highest phonon at Γ without LO–TO splitting: PET-OMAD, harmonic, on a structure that the potential relaxed and DFT didn't"], "in_general": "The potential, and not DFT, relaxes the crystal. Force constants come from moving each atom in a supercell. A potential has no electric fields or spins, so the LO–TO splitting is missing. In PET-MAD, 14 of 217 non-magnetic crystals known at room temperature have imaginary modes, and nine in ten of the stable ones' entropies lie within 8% of measured ones (CRC Handbook; Robie and Hemingway, 1995). The potential gives the forces, and no DFT is run. Our own scripts relax the crystal, and find the force constants and frequencies at the calculated wavevectors. phonopy interpolates, and the scripts sum over its modes."}, "notes": ["Dispersion: every mode's frequency in cm⁻¹ along three lines from Γ, in the reciprocal axes of the conventional cell, up to the wave that doubles the primitive cell. A point with * is interpolated."], "values": {"has_no_imaginary_phonon_by_a_learned_potential": true, "lowest_optical_phonon_at_Γ_(negative_if_imaginary)_by_a_learned_potential_in_cm⁻¹": 65, "highest_phonon_at_Γ_without_the_LO_shift_by_a_learned_potential_in_cm⁻¹": 314, "lowest_phonon_among_the_waves_that_double_the_cell_(negative_if_imaginary)_by_a_learned_potential_in_cm⁻¹": 44, "most_imaginary_phonon_(negative_or_0_if_there_is_none)_by_a_learned_potential_in_cm⁻¹": 0, "top_of_the_phonon_spectrum_by_a_learned_potential_in_cm⁻¹": 322, "mean_phonon_frequency_by_a_learned_potential_in_cm⁻¹": 186, "ratio_of_the_lowest_phonon_gap's_upper_edge_to_its_lower_(1_if_there_is_no_gap)_by_a_learned_potential": 1.57, "zero-point_energy_by_a_learned_potential_in_meV_per_atom": 34.6, "vibrational_entropy_at_298_K_by_a_learned_potential_in_J/(K·mol_of_atoms)": 34.1, "harmonic_heat_capacity_at_298_K_by_a_learned_potential_in_J/(K·mol_of_atoms)": 22.9}, "structure": {"cell": {"a": 5.521, "c": 11.132}, "sites": [["Cu", "4a", 0, 0, 0], ["In", "4b", 0, 0, 0.5], ["S", "8d", 0.2217, 0.25, 0.125]], "relaxed_in": "r²SCAN", "starting_structure": "a measured one from the Crystallography Open Database"}, "notes_on_the_results": {"notes": ["Harmonic phonons in the learned potential PET-OMAD, which learned PBEsol, from moving each atom in a supercell at least 15 Å across. The potential itself relaxed the crystal, to 20.77 Å³ per atom, and every value here is for that structure, which DFT didn't relax. The potential has no electric fields, so a polar insulator's LO–TO splitting is missing, and the top of its spectrum may be too low.", "Stability: no mode is imaginary at the wavevectors that were calculated, and the interpolation finds none between them, though it can miss a weak instability to a uniform strain.", "At Γ the optical modes are at 65 (×2), 74, 78 (×2), 88, 140 (×2), 154, 241, 248 (×2), 280, 281, 292 (×2), 301, 303 (×2), 310 and 314 cm⁻¹. The whole spectrum's top is 322 cm⁻¹.", "On the zone's boundary, where a wave doubles the cell, the lowest mode at each point is 44 cm⁻¹ at q = (1/2, 1/2, 0), 51 cm⁻¹ at q = (1/2, 0, 1/2) and 51 cm⁻¹ at q = (0, 0, 1). The softest has 60% of its kinetic energy on In, 20% on S and 20% on Cu. In moves furthest. Here q is in the reciprocal axes of the conventional cell.", "Branches, with each element's share of their kinetic energy: 12 from 0 to 154 cm⁻¹ (45% Cu, 42% In, 14% S); 12 from 241 to 322 cm⁻¹ (86% S). The gap between them is 87 cm⁻¹ wide, and the frequency of its upper edge is 1.57 times that of its lower edge.", "The mean frequency is 186 cm⁻¹. By element it is 112 for Cu, 117 for In and 258 for S. At 298 K the root-mean-square displacement along one axis, averaged over all directions, is 0.143 Å for Cu, 0.120 Å for In and 0.115 Å for S.", "The zero-point energy is 34.6 meV per atom, and the vibrational free energy, with it, is −22 meV per atom at 298 K, −157 at 600 K and −396 at 1000 K. At 298 K the entropy is 34.1 and the heat capacity at constant volume 22.9 J/(K·mol of atoms), which is 92% of 3R. These leave out anharmonicity, thermal expansion and any part of the electrons or spins.", "Along (ζ, 0, 0), ζ = 0: 0 (×3), 65 (×2), 74, 78 (×2), 88, 140 (×2), 154, 241, 248 (×2), 280, 281, 292 (×2), 301, 303 (×2), 310, 314; ζ = 1/4*: 31, 36, 62, 65, 68, 71, 78, 81, 86, 138, 139, 150, 247, 250, 254, 274, 281, 288, 292, 298, 302, 313, 317, 319; ζ = 1/2: 49, 53, 55, 59, 74, 78, 79, 84, 113, 131, 133, 145, 255, 257, 260, 270, 275, 283, 288, 295, 313, 315, 320, 320; ζ = 3/4*: 49, 57, 57, 63, 65, 70, 71, 77, 120, 122, 139, 146, 255, 260, 265, 267, 276, 287, 292, 295, 309, 310, 317, 318; ζ = 1: 51 (×2), 60 (×2), 63 (×2), 70 (×2), 115 (×2), 146 (×2), 257 (×2), 265 (×2), 291 (×2), 298 (×2), 298 (×2), 316 (×2).", "Along (ζ, ζ, 0), ζ = 0: as above; ζ = 1/8*: 17, 25, 49, 65, 69, 69, 79, 79, 86, 139 (×2), 152, 244, 249, 251, 277, 281, 291, 295, 295, 301, 308, 315, 318; ζ = 1/4: 32, 50, 59, 62, 65, 78, 79, 83, 88, 138, 139, 147, 251, 252, 256, 271, 279, 287, 291, 296, 305, 312, 320, 321; ζ = 3/8*: 42, 47, 52, 60, 61, 64, 76, 82, 114, 139, 140, 141, 254, 254, 257, 267, 283, 284, 291, 291, 311, 313, 315, 317; ζ = 1/2: 44 (×2), 50 (×2), 56 (×2), 81 (×2), 130 (×2), 141 (×2), 254 (×2), 261 (×2), 284 (×2), 294 (×2), 307 (×2), 315 (×2).", "Along (0, 0, ζ), ζ = 0: as above; ζ = 1/4*: 20 (×2), 33, 64 (×2), 74, 76 (×2), 86, 141 (×2), 151, 248, 249 (×2), 280, 283, 291 (×2), 299, 302 (×2), 312, 315; ζ = 1/2: 36 (×2), 62, 62 (×2), 71 (×2), 74, 81, 143 (×2), 145, 252 (×2), 257, 278, 290, 291 (×2), 295, 301 (×2), 317, 318; ζ = 3/4*: 48 (×2), 59 (×2), 66 (×2), 70, 74, 91, 133, 145 (×2), 255 (×2), 261, 272, 291 (×2), 296, 297, 299 (×2), 316, 320; ζ = 1: 51 (×2), 60 (×2), 63 (×2), 70 (×2), 115 (×2), 146 (×2), 257 (×2), 265 (×2), 291 (×2), 298 (×2), 298 (×2), 316 (×2)."]}, "run_times": {"this_calculation": ["The learned potential PET-OMAD, relaxation, and finite-displacement phonons in a supercell (256 atoms, 48 displacements): 46 s on 4 vCPUs (AMD EPYC).", "phonopy, phonon spectrum and thermal properties from given force constants (8 atoms): 2 s on 4 vCPUs (Intel Xeon).", "phonopy, phonon dispersion from given force constants (8 atoms): 1 s on 4 vCPUs (Intel Xeon).", "Together these used 3.3 vCPU-minutes."]}}